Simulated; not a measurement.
{"formula": "PbCdF6", "space_group": "R-3", "property": "elastic stiffness", "method": {"name": "r²SCAN, from the stresses under strains of about 1% with the atoms relaxed, at 0 K", "program": "dft", "known_error": "In our tests of r²SCAN on semiconductors and insulators without moments, the bulk modulus was typically 6% from the measured one (167 crystals), and the shear modulus 4%, mostly too high (57)."}, "notes": ["The constants are the independent ones, in Voigt's notation, with x along a and y in the plane of a and b.", "The first three moduli are a polycrystal's, as Hill's means of Reuss's and Voigt's bounds, and they give the sound speeds and the Debye temperature. The hydrostatic bulk modulus is a single crystal's, in the limit of zero pressure. The minimum conductivity is Cahill's estimate of what vibrations alone would carry in the same solid fully disordered, at high temperature, and isn't the crystal's.", "An elastically stable crystal can still have unstable vibrations.", "The values leave out spin–orbit coupling.", "The remaining notes are on the crystal's structure and ground state.", "The gap of a halide in r²SCAN is typically 25 to 35% too narrow, by our tests."], "caution": "Some of these results are doubtful; see the notes after them.", "structure": {"cell": {"a": 5.315, "c": 15.34}, "sites": [["Pb", "3a", 0, 0, 0], ["Cd", "3b", 0, 0, 0.5], ["F", "18f", 0.0114, 0.3215, 0.0796]], "relaxed_in": "r²SCAN", "starting_structure": "a calculated one from the Materials Project"}, "values": {"bulk_modulus_GPa": 18.4, "shear_modulus_GPa": 13.8, "young_modulus_GPa": 33.1, "poisson_ratio": 0.2, "elastically_stable": true, "elastic_constants_GPa": {"C11": 29.4, "C12": 2.2, "C13": 20.1, "C33": 51.9, "C44": 27.7, "C14": -12.1, "C15": -4.2}, "density_g_per_cm3": 5.76, "hydrostatic_bulk_modulus_GPa": 15.1, "bulk_modulus_bounds_GPa": [15.1, 21.7], "shear_modulus_bounds_GPa": [9.2, 18.4], "universal_anisotropy_index": 5.4, "bulk_over_shear_modulus": 1.34, "young_moduli_along_x_y_z_GPa": [15.7, 15.7, 26.3], "linear_compressibilities_along_x_y_z_per_TPa": [38.2, 38.2, -10.3], "longitudinal_sound_speed_km_per_s": 2.53, "transverse_sound_speed_km_per_s": 1.55, "mean_sound_speed_km_per_s": 1.71, "debye_temperature_K": 203, "minimum_lattice_thermal_conductivity_W_per_m_K": 0.5}, "ground_state": {"method": "r²SCAN", "program": "dft", "energy_above_hull_meV_per_atom": 0, "magnetic_order": "none"}, "notes_on_the_results": {"notes": ["The crystal is so anisotropic that its polycrystal's moduli are only a rough guide."]}, "run_times": {"this_property": ["r²SCAN relaxation in a fixed cell for the elastic constants, 5 runs (8 atoms, 196 k-points): from 7 s (2 steps) to 68 s (5 steps) on 4 vCPUs, summing to 3.6 min."]}}